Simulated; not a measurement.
{"series": "recombinative desorption, as the site changes (reaction: C₂H₅* + H* → C₂H₆(g); crystal: GaAs; face: (110); cover of the other sites: none)", "what_changes": "the site", "about": "These values are gathered from the members' own records, and the series may have further members that aren't given here. A pair of members is compared in the methods that have both. The methods disagree on it if two put it in opposite orders, each by more than any stated margin, and it's otherwise too close to tell if one is within that margin. Signs are counted likewise. A percentage is null where the mean size is within the margin. Agreement between methods doesn't show that they're right.", "quantities": [{"quantity": "the barrier from the lowest earlier minimum on the surface to the saddle, in eV", "methods_and_checks": ["Plane-wave PAW DFT on slabs in the DFT code, with no zero-point terms. A learned potential proposed the structures, r²SCAN+rVV10 converged them, and any other method is a single point on those. This sort of step missed our check against measurements. Against 6 measured barriers to the desorption of H₂ from Si, Ge and diamond, and of HCl and HBr from Ge, with zero-point terms added and the lowest of our mechanisms for each, r²SCAN+rVV10 was off by 0.33 eV on average (15% of their mean size), and too high in 4. On the same structures the error was 0.34 eV (15%) in HSE06-D3(BJ), 0.43 eV (19%) in rev-vdW-DF2, 0.49 eV (21%) in RPBE. Of 8 differences over 0.3 eV between those cases, r²SCAN+rVV10 had the right sign in 8, and was off by 0.63 eV (39%) on average. Most of the references rest on desorption peaks with an assumed prefactor, and are uncertain by about 15%. The largest misses, on diamond, are each for one mechanism. RPBE has no dispersion term, so can put a state that dispersion binds, as it does a large adsorbed molecule, far too high. The methods' agreement is therefore also counted without it."], "members": [{"member": "at two bonded surface atoms (Ga–C₂H₅ and As–H)", "note": "Its own record lists a doubt.", "r²SCAN+rVV10": 1.47, "HSE06-D3(BJ)": 1.55, "rev-vdW-DF2": 1.39, "RPBE": 1.44, "ωB97M-V": 1.74}, {"member": "at two top atoms that face each other across a trough (Ga–C₂H₅ and As–H)", "r²SCAN+rVV10": 1.04, "HSE06-D3(BJ)": 1.09, "rev-vdW-DF2": 0.99, "RPBE": 1.09, "ωB97M-V": 1.37}], "agreement": {"margin": 0.03, "all methods but RPBE": {"on_each_member's_sign": {"agree": 2, "disagree": 0}, "on_each_pair's_order": {"agree": 1, "disagree": 0}}, "all methods": {"on_each_member's_sign": {"agree": 2, "disagree": 0}, "on_each_pair's_order": {"agree": 1, "disagree": 0}}, "HSE06-D3(BJ) against r²SCAN+rVV10": {"on_each_member's_sign": {"agree": 2, "disagree": 0}, "on_each_pair's_order": {"agree": 1, "disagree": 0}, "mean_difference": 0.065, "mean_absolute_difference_as_percent_of_the_mean_size": 5.2, "mean_absolute_difference_in_changes_between_members_as_percent_of_their_mean_size": 7.0}, "rev-vdW-DF2 against r²SCAN+rVV10": {"on_each_member's_sign": {"agree": 2, "disagree": 0}, "on_each_pair's_order": {"agree": 1, "disagree": 0}, "mean_difference": -0.065, "mean_absolute_difference_as_percent_of_the_mean_size": 5.2, "mean_absolute_difference_in_changes_between_members_as_percent_of_their_mean_size": 7.0}, "ωB97M-V against r²SCAN+rVV10": {"on_each_member's_sign": {"agree": 2, "disagree": 0}, "on_each_pair's_order": {"agree": 1, "disagree": 0}, "mean_difference": 0.3, "mean_absolute_difference_as_percent_of_the_mean_size": 23.9, "mean_absolute_difference_in_changes_between_members_as_percent_of_their_mean_size": 14.0}, "RPBE against r²SCAN+rVV10": {"on_each_member's_sign": {"agree": 2, "disagree": 0}, "on_each_pair's_order": {"agree": 1, "disagree": 0}, "mean_difference": 0.01, "mean_absolute_difference_as_percent_of_the_mean_size": 3.2, "mean_absolute_difference_in_changes_between_members_as_percent_of_their_mean_size": 18.6}}}, {"quantity": "the largest rise on the whole way from the reactants to the products, any desorption included, in eV", "methods_and_checks": ["Plane-wave PAW DFT on slabs in the DFT code, with no zero-point terms. A learned potential proposed the structures, r²SCAN+rVV10 converged them, and any other method is a single point on those. This sort of step missed our check against measurements. Against 6 measured barriers to the desorption of H₂ from Si, Ge and diamond, and of HCl and HBr from Ge, with zero-point terms added and the lowest of our mechanisms for each, r²SCAN+rVV10 was off by 0.33 eV on average (15% of their mean size), and too high in 4. On the same structures the error was 0.34 eV (15%) in HSE06-D3(BJ), 0.43 eV (19%) in rev-vdW-DF2, 0.49 eV (21%) in RPBE. Of 8 differences over 0.3 eV between those cases, r²SCAN+rVV10 had the right sign in 8, and was off by 0.63 eV (39%) on average. Most of the references rest on desorption peaks with an assumed prefactor, and are uncertain by about 15%. The largest misses, on diamond, are each for one mechanism. RPBE has no dispersion term, so can put a state that dispersion binds, as it does a large adsorbed molecule, far too high. The methods' agreement is therefore also counted without it."], "members": [{"member": "at two bonded surface atoms (Ga–C₂H₅ and As–H)", "note": "Its own record lists a doubt.", "r²SCAN+rVV10": 1.47, "HSE06-D3(BJ)": 1.55, "rev-vdW-DF2": 1.39, "RPBE": 1.44, "ωB97M-V": 1.74}, {"member": "at two top atoms that face each other across a trough (Ga–C₂H₅ and As–H)", "r²SCAN+rVV10": 1.04, "HSE06-D3(BJ)": 1.09, "rev-vdW-DF2": 0.99, "RPBE": 1.09, "ωB97M-V": 1.37}], "agreement": {"margin": 0.03, "all methods but RPBE": {"on_each_member's_sign": {"agree": 2, "disagree": 0}, "on_each_pair's_order": {"agree": 1, "disagree": 0}}, "all methods": {"on_each_member's_sign": {"agree": 2, "disagree": 0}, "on_each_pair's_order": {"agree": 1, "disagree": 0}}, "HSE06-D3(BJ) against r²SCAN+rVV10": {"on_each_member's_sign": {"agree": 2, "disagree": 0}, "on_each_pair's_order": {"agree": 1, "disagree": 0}, "mean_difference": 0.065, "mean_absolute_difference_as_percent_of_the_mean_size": 5.2, "mean_absolute_difference_in_changes_between_members_as_percent_of_their_mean_size": 7.0}, "rev-vdW-DF2 against r²SCAN+rVV10": {"on_each_member's_sign": {"agree": 2, "disagree": 0}, "on_each_pair's_order": {"agree": 1, "disagree": 0}, "mean_difference": -0.065, "mean_absolute_difference_as_percent_of_the_mean_size": 5.2, "mean_absolute_difference_in_changes_between_members_as_percent_of_their_mean_size": 7.0}, "ωB97M-V against r²SCAN+rVV10": {"on_each_member's_sign": {"agree": 2, "disagree": 0}, "on_each_pair's_order": {"agree": 1, "disagree": 0}, "mean_difference": 0.3, "mean_absolute_difference_as_percent_of_the_mean_size": 23.9, "mean_absolute_difference_in_changes_between_members_as_percent_of_their_mean_size": 14.0}, "RPBE against r²SCAN+rVV10": {"on_each_member's_sign": {"agree": 2, "disagree": 0}, "on_each_pair's_order": {"agree": 1, "disagree": 0}, "mean_difference": 0.01, "mean_absolute_difference_as_percent_of_the_mean_size": 3.2, "mean_absolute_difference_in_changes_between_members_as_percent_of_their_mean_size": 18.6}}}, {"quantity": "the reaction energy, in eV", "methods_and_checks": ["Plane-wave PAW DFT on slabs in the DFT code, with no zero-point terms. A learned potential proposed the structures, r²SCAN+rVV10 converged them, and any other method is a single point on those. This sort of step missed our check against measurements. Against 6 measured barriers to the desorption of H₂ from Si, Ge and diamond, and of HCl and HBr from Ge, with zero-point terms added and the lowest of our mechanisms for each, r²SCAN+rVV10 was off by 0.33 eV on average (15% of their mean size), and too high in 4. On the same structures the error was 0.34 eV (15%) in HSE06-D3(BJ), 0.43 eV (19%) in rev-vdW-DF2, 0.49 eV (21%) in RPBE. Of 8 differences over 0.3 eV between those cases, r²SCAN+rVV10 had the right sign in 8, and was off by 0.63 eV (39%) on average. Most of the references rest on desorption peaks with an assumed prefactor, and are uncertain by about 15%. The largest misses, on diamond, are each for one mechanism. RPBE has no dispersion term, so can put a state that dispersion binds, as it does a large adsorbed molecule, far too high. The methods' agreement is therefore also counted without it."], "members": [{"member": "at two bonded surface atoms (Ga–C₂H₅ and As–H)", "note": "Its own record lists a doubt.", "r²SCAN+rVV10": -0.13, "HSE06-D3(BJ)": -0.06, "rev-vdW-DF2": -0.26, "RPBE": -0.77, "ωB97M-V": -0.07}, {"member": "at two top atoms that face each other across a trough (Ga–C₂H₅ and As–H)", "r²SCAN+rVV10": -0.55, "HSE06-D3(BJ)": -0.51, "rev-vdW-DF2": -0.64, "RPBE": -1.17, "ωB97M-V": -0.54}], "agreement": {"margin": 0.03, "all methods but RPBE": {"on_each_member's_sign": {"agree": 2, "disagree": 0}, "on_each_pair's_order": {"agree": 1, "disagree": 0}}, "all methods": {"on_each_member's_sign": {"agree": 2, "disagree": 0}, "on_each_pair's_order": {"agree": 1, "disagree": 0}}, "HSE06-D3(BJ) against r²SCAN+rVV10": {"on_each_member's_sign": {"agree": 2, "disagree": 0}, "on_each_pair's_order": {"agree": 1, "disagree": 0}, "mean_difference": 0.055, "mean_absolute_difference_as_percent_of_the_mean_size": 16.2, "mean_absolute_difference_in_changes_between_members_as_percent_of_their_mean_size": 7.1}, "rev-vdW-DF2 against r²SCAN+rVV10": {"on_each_member's_sign": {"agree": 2, "disagree": 0}, "on_each_pair's_order": {"agree": 1, "disagree": 0}, "mean_difference": -0.11, "mean_absolute_difference_as_percent_of_the_mean_size": 32.4, "mean_absolute_difference_in_changes_between_members_as_percent_of_their_mean_size": 9.5}, "ωB97M-V against r²SCAN+rVV10": {"on_each_member's_sign": {"agree": 2, "disagree": 0}, "on_each_pair's_order": {"agree": 1, "disagree": 0}, "mean_difference": 0.035, "mean_absolute_difference_as_percent_of_the_mean_size": 10.3, "mean_absolute_difference_in_changes_between_members_as_percent_of_their_mean_size": 11.9}, "RPBE against r²SCAN+rVV10": {"on_each_member's_sign": {"agree": 2, "disagree": 0}, "on_each_pair's_order": {"agree": 1, "disagree": 0}, "mean_difference": -0.63, "mean_absolute_difference_as_percent_of_the_mean_size": 185.3, "mean_absolute_difference_in_changes_between_members_as_percent_of_their_mean_size": 4.8}}}]}